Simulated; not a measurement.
{"formula": "RbAuPo2", "space_group": "P4/mbm", "property": "effective masses", "method": {"name": "r²SCAN+rVV10 without spin–orbit coupling or phonons, as the bare bands' conductivity masses, averaged over each edge's carriers at 300 K", "program": "The DFT code and BoltzTraP2 26.3.1", "known_error": "In our tests on two lead chalcogenides, of whose gaps spin–orbit coupling takes much, masses without it were about four times the measured ones or more."}, "notes": ["A carrier's mass is the harmonic mean over directions.", "The distance to the next band is the least at one k-point, among the states within 0.1 eV of the edge.", "Coordinates of k are in the reciprocal axes of the conventional cell.", "The remaining notes are on the crystal's structure and ground state.", "Nearly all the compounds of Po from which the hull is built are copies of like elements' compounds, so a missing competing phase is likelier than usual.", "Without spin–orbit coupling, the gap in r²SCAN+rVV10 of a compound of Pb, Bi or Po can be far wider than the real one, as it is in PbTe and Bi₂Te₃.", "With spin–orbit coupling a gap in r²SCAN+rVV10 is usually too narrow, so it needn't be nearer the real one than the gap without."], "caution": "Some of these results are doubtful; see the notes after them.", "values": {"electron_mass_mₑ": 0.53, "electron_masses_by_direction_mₑ": {"in the ab plane": 1.5, "along c": 0.23}, "electron_density_of_states_mass_mₑ": 4.0, "effective_density_of_conduction_states_at_300_K_per_cm3": 2e+20, "conduction_bottom_at": "near k = (0.32, 0.32, 0.23)", "distance_to_the_next_conduction_band_eV": 0.0, "hole_mass_mₑ": 0.93, "hole_masses_by_direction_mₑ": {"in the ab plane": 0.65, "along c": 6.6}, "hole_density_of_states_mass_mₑ": 1.8, "effective_density_of_valence_states_at_300_K_per_cm3": 6.3e+19, "valence_top_at": "Z", "distance_to_the_next_valence_band_eV": 0.0}, "structure": {"cell": {"a": 8.412, "c": 4.142}, "sites": [["Rb", "2a", 0, 0, 0], ["Au", "2d", 0, 0.5, 0], ["Po", "4h", 0.1541, 0.6541, 0.5]], "relaxed_in": "r²SCAN+rVV10", "starting_structure": "a guess, made by putting other elements into another crystal's structure, with its cell estimated from like compounds, by learned potentials and a fit to DFT's volumes"}, "ground_state": {"method": "r²SCAN+rVV10", "program": "dft", "energy_above_hull_meV_per_atom": 42, "magnetic_order": "none"}, "notes_on_the_results": {"notes": ["Spin–orbit coupling, which is left out, takes much of HSE06's gap, so the real masses may be far from these, and even several times lighter.", "HSE06 puts the valence top at Γ, so the holes' masses may differ from these.", "With spin–orbit coupling HSE06 leaves little or no gap, so the real crystal may be a semimetal without these band edges.", "The remaining notes are on the crystal's structure and ground state.", "Spin–orbit coupling takes the ground state's density of states at the Fermi level from 0.00 to 0.17 per eV per atom."]}, "run_times": {"this_property": ["r²SCAN+rVV10 single point with band energies, 2 runs (8 atoms, 72 k-points): 15 s (bands at 1 k-point) and 29 s (bands at 30 k-points) on 4 vCPUs (Intel Xeon).", "r²SCAN+rVV10 single point with band energies, 5 runs (8 atoms, 72 k-points): from 26 s (bands at 261 k-points) to 35 s (bands at 320 k-points) on 16 vCPUs (Intel Xeon), summing to 2.5 min.", "BoltzTraP2, band interpolation and Boltzmann transport (8 atoms, 5 bands, 654 irreducible k-points): 11 s on 4 vCPUs (AMD EPYC).", "Together these used 43 vCPU-minutes."]}}